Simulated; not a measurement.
{"formula": "Gd3CCl3", "space_group": "I4_132", "property": "electric field gradients and quadrupole couplings", "method": {"name": "r²SCAN", "program": "dft", "known_error": "In our tests on 74 crystals, none a known magnet or with a U, 83 quadrupole couplings lay typically 10% from the measured ones, but small ones can be far off, and in four salts with nearly degenerate d orbitals Fe's Mössbauer splittings were mostly 1.6 to 3 times too large."}, "notes": ["The gradients are for atoms at rest. Vzz is the tensor's principal value of largest size. A coupling is the size of eQVzz/h, for the isotope's tabulated quadrupole moment Q (Stone, IAEA, INDC(NDS)-0833, 2021).", "Spin–orbit coupling is left out, which can move the gradients at and beside Gd. In our tests it moved some heavy elements' by next to nothing, and Bi's in Bi₂Se₃ by over half.", "The gradient at Gd is less sure than the known error says: in our tests on three metals, Gd's was 0.4 to 1.6 times the measured one.", "The remaining notes are on the crystal's structure and ground state.", "Without a U, r²SCAN can turn an insulating oxide or halide with moments into a metal.", "r²SCAN can choose the wrong magnetic order in a metal."], "caution": "Some of these results are doubtful; see the notes after them.", "structure": {"cell": {"a": 10.79}, "sites": [["Gd", "24g", 0.125, 0.1073, 0.3573], ["C", "8a", 0.125, 0.125, 0.125], ["Cl", "24h", 0.125, 0.3823, 0.8677]], "relaxed_in": "r²SCAN", "starting_structure": "a measured one from the Crystallography Open Database"}, "values": {"sites": {"Gd": {"Vzz_1e21_V_per_m2": 12.2, "asymmetry": 0.83, "isotope": "155Gd", "quadrupole_coupling_size_MHz": 376, "highest_NQR_line_MHz": 209}, "C": {"Vzz_1e21_V_per_m2": -0.18, "asymmetry": 0.57}, "Cl": {"Vzz_1e21_V_per_m2": 2.52, "asymmetry": 0.46, "Vzz_axis": "along ⟨100⟩ (towards a neighbouring Gd)", "isotope": "35Cl", "quadrupole_coupling_size_MHz": 4.98, "highest_NQR_line_MHz": 2.58}}}, "ground_state": {"method": "r²SCAN", "program": "dft", "energy_above_hull_meV_per_atom": 0, "magnetic_order": "ferrimagnetic"}, "notes_on_the_results": {"notes": ["By Löwdin's projections, Cl's p orbital along the axis of Vzz holds 1.77 electrons, and the two across it 1.81 each on average. These counts move charge from anions to cations, so they compare only between sites with like neighbours, and to about 0.03 electron. In our tests an imbalance of under 0.2 electron followed the gradient poorly.", "At Gd and C, a coarser mesh of k-points may change the gradient by up to a quarter, or by 0.04 × 10²¹ V/m² where it is small.", "The gradients are those of the magnetic state, whose order, uneven filling of the orbitals or slight distortion can give a site a gradient or an asymmetry that the structure's symmetry forbids. Where it makes a site's atoms differ, the largest is given. Vzz runs from +2.36 to +2.52 at Cl, from +11.8 to +12.2 at Gd and from −0.18 to −0.04 at C. An NQR line leaves out the hyperfine field of that order, which would split it.", "Where the asymmetry is near 1, Vzz's sign and axis say little.", "The remaining notes are on the crystal's structure and ground state.", "Learned potentials relaxed some other structures of this formula and put them higher, and DFT didn't calculate them, so one may still be lower.", "Its opposed Gd moments are equal, as in an antiferromagnet, and it counts as ferrimagnetic only because the cell that was calculated lacks the symmetry that relates their sites in the structure that is given.", "In its magnetic order, a distortion shifts atoms by up to 0.03 Å, which is averaged out in the structure that is given."]}, "run_times": {"this_property": ["r²SCAN single point with electric field gradients, 2 runs (28 atoms, spin-polarised): 3.1 min (5×5×5 k-mesh) and 7.3 min (6×6×6 k-mesh) on 16 vCPUs (AMD EPYC).", "r²SCAN single point (28 atoms, 175 k-points, spin-polarised): 5.2 min on 16 vCPUs (AMD EPYC).", "Together these used 4.2 vCPU-hours."]}}